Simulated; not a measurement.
{"formula": "TaRu4Ga3", "space_group": "I4/mmm", "property": "relaxed structure and formation energy", "method": {"name": "r²SCAN", "program": "dft", "known_error": "On alloys and other crystals with few anions or none in our tests, it missed measured formation enthalpies by 0.05 eV per atom and volumes by 1.5% on average. Its competing phases and elements may have used one too. Put on one zero, their energies agreed within 0.13 meV per atom in nine of ten, but about one magnetic run in fifty ended in another state."}, "notes": ["A learned potential took the relaxation's first steps, and DFT finished it. No distortion of lower symmetry was looked for, except any that an order of spins or orbitals brings, so the crystal may be unstable against one.", "The values with spin–orbit coupling rest on a further run, with no atom moved. All the others leave it out.", "The hull is built from a list of measured and predicted phases of these elements, in the same method. Most of those were relaxed by a learned potential and then loosely by DFT, which in a few left the potential's cell as it was.", "In our tests the cohesive energies of 22 transition metals missed by 0.4 eV per atom on average, and a compound carries its elements' errors in proportion.", "The states at the Fermi level are averaged over about 0.1 eV.", "A label such as Ga1 counts that element's sites, in the structure's order.", "The formation energy is relative to bcc Ta, hcp Ru and α-Ga.", "Our list of phases has no other structure of this formula, so none was compared."], "structure": {"cell": {"a": 4.304, "c": 12.084}, "sites": [["Ta", "2a", 0, 0, 0], ["Ru", "8g", 0, 0.5, 0.129], ["Ga", "2b", 0, 0, 0.5], ["Ga", "4e", 0, 0, 0.251]], "relaxed_in": "r²SCAN", "before_relaxation": {"source": "a calculated one from the Alexandria database", "space_group": "I4/mmm", "cell": {"a": 4.342, "c": 12.21}, "sites": [["Ta", "2a", 0, 0, 0], ["Ru", "8g", 0, 0.5, 0.1289], ["Ga", "2b", 0, 0, 0.5], ["Ga", "4e", 0, 0, 0.2507]]}}, "values": {"formation_energy_eV_per_atom": -0.514, "energy_above_hull_meV_per_atom": 0, "cohesive_energy_eV_per_atom": 5.72, "band_gap_eV": 0.0, "states_at_fermi_level_per_eV_per_atom": 0.46, "unenhanced_sommerfeld_coefficient_mJ_per_K2_per_mol_of_atoms": 1.09, "density_g_per_cm3": 11.79, "volume_Å3_per_atom": 13.99, "magnetic_order": "none", "formation_energy_with_spin_orbit_eV_per_atom": -0.515, "band_gap_with_spin_orbit_eV": 0.0, "states_at_fermi_level_with_spin_orbit_per_eV_per_atom": 0.47, "dimensions_of_bonding": 3, "is_polar": false, "nearest_neighbours_Å": {"Ru–Ga": 2.59, "Ta–Ru": 2.66}, "neighbours": {"Ta": "8 Ru at 2.66 Å and 6 Ga (2 at 3.03 and 4 at 3.04 Å)", "Ru": "6 Ga (2 at 2.59, 2 at 2.61 and 2 at 2.66 Å), 2 Ta at 2.66 Å and 6 Ru (1 at 2.92, 4 at 3.04 and 1 at 3.12 Å)", "Ga1": "8 Ru at 2.66 Å, 2 Ga at 3.01 Å and 4 Ta at 3.04 Å", "Ga2": "8 Ru (4 at 2.59 and 4 at 2.61 Å), 5 Ga (1 at 3.01 and 4 at 3.04 Å) and 1 Ta at 3.03 Å"}, "lowest_mixture_of_other_formulas": [{"formula": "TaRu6Ga5", "space_group": "Cmmm", "share_of_atoms": 0.75, "formation_energy_eV_per_atom": -0.456, "structure_is_from": "Alexandria"}, {"formula": "Ru2TaGa", "space_group": "Fm-3m", "share_of_atoms": 0.25, "formation_energy_eV_per_atom": -0.656, "structure_is_from": "the Materials Project"}], "energy_above_that_mixture_meV_per_atom": -9}, "notes_on_the_results": {"notes": ["The relaxed crystal is itself among the listed phases, one from Alexandria.", "No lower state came from starting with parallel spins."]}, "run_times": {"relaxation_and_ground_state": ["The learned potential PET-MAD, first guess at the structure, which DFT may not use (8 atoms): 13 s on 4 vCPUs (AMD EPYC).", "r²SCAN single point, 5 runs (8 atoms): from 8 s (256 k-points, light settings) to 15 s (800 k-points) on 4 vCPUs (AMD EPYC), summing to 56 s.", "r²SCAN relaxation (8 atoms, 400 k-points, 5 steps): 15 s on 4 vCPUs (AMD EPYC).", "r²SCAN single point with band energies (8 atoms, 400 k-points, bands at 184 k-points): 19 s on 4 vCPUs (AMD EPYC).", "r²SCAN single point with density of states (8 atoms, 243 k-points, 1,944-point k-mesh for the density of states): 18 s on 4 vCPUs (AMD EPYC).", "r²SCAN+SOC single point with density of states (8 atoms, 243 k-points, 1,944-point k-mesh for the density of states): 17 s on 16 vCPUs (AMD EPYC).", "Together these used 13 vCPU-minutes."]}}